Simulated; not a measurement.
{"formula": "Sr2CoIr", "space_group": "R3m", "property": "one free layer's structure and bands, and the energy to peel it off the crystal", "method": {"name": "r²SCAN+rVV10", "program": "dft", "known_error": "Layers with moments or a Hubbard U are all but untested against measurement, and in our tests of r²SCAN+rVV10 on others its exfoliation energies lay within the wide scatter of measurements for three crystals and 35% under the one measurement for a fourth, and of gapless layers only graphene has been compared, whose work function it put 0.3 eV too low."}, "notes": ["The layer's values leave out spin–orbit coupling.", "The free layer keeps the order of spins that it has within the crystal, though the crystal as a whole is antiferromagnetic, and no other was tried.", "r²SCAN can give a metal moments that the real one lacks, so the layer's may be false, and so may the bands that it has with them.", "The layer was relaxed with about 14 Å of vacuum between its images, keeping its symmetry, and wasn't tested for distortions or unstable vibrations. Its cell is converged to about 0.3% by its stress, with any steps made between relaxations in fixed cells.", "The space group and the ground state are the bulk crystal's, as are the sizes of the errors in the later notes, though their warnings about the method hold for the layer too.", "The remaining notes are on the crystal's structure and ground state.", "r²SCAN puts the magnetic metals Cr, Fe and Co too low in energy beside many of their compounds, so one that has been made can seem unstable, most of all where that element is among its competing phases.", "r²SCAN+rVV10 can give a metal moments that are too large, or that the real one lacks, and can choose the wrong order."], "caution": "Some of these results are doubtful; see the notes after them.", "values": {"exfoliation_energy_meV_per_Å2": 45.9, "exfoliation_energy_meV_per_atom": 168, "layer_band_gap_eV": 0.0, "layer_states_at_fermi_level_per_eV_per_atom": 0.74, "layer_work_function_eV": 2.94, "layer_magnetic_order": "ferromagnetic", "layer_net_moment_μB_per_formula_unit": 2.53, "layer_thickness_between_outermost_nuclei_Å": 4.09, "layer_strain_when_freed_percent": 1.2, "layer_spacing_in_the_crystal_Å": 8.24, "shortest_contact_between_layers_Å": 4.65}, "structure": {"free_layer": {"layer_group_in_its_standard_setting": "p-6m2", "cell": {"a": 4.16, "b": 4.16, "gamma": 120.0}, "columns": ["element", "x", "y", "height_Å", "moment_within_its_sphere_μB"], "atoms": [["Sr", 0.0, 0.0, -2.043, 0.01], ["Sr", 0.0, 0.0, 2.043, 0.01], ["Co", 0.6667, 0.3333, 0.0, -1.73], ["Ir", 0.3333, 0.6667, 0.0, -0.45]], "relaxed_in": "r²SCAN+rVV10"}, "bulk_crystal": {"cell": {"a": 4.109, "c": 24.706}, "sites": [["Sr", "3a", 0, 0, 0], ["Sr", "3a", 0, 0, 0.1713], ["Co", "3a", 0, 0, 0.4189], ["Ir", "3a", 0, 0, 0.7524]], "relaxed_in": "r²SCAN+rVV10", "starting_structure": "a calculated one from the Alexandria database"}}, "ground_state": {"method": "r²SCAN+rVV10", "program": "dft", "energy_above_hull_meV_per_atom": 47, "magnetic_order": "antiferromagnetic"}, "notes_on_the_results": {"notes": ["Those differ slightly, which adds to the error of any difference between the runs, and can by itself fail a check.", "The shortest contact between the crystal's layers is Sr–Sr, which may be partly a chemical bond, unlike those in the van der Waals crystals of our tests.", "The remaining notes are on the crystal's structure and ground state.", "Against the structure on which the magnetic orders were first compared, the lowest one's relaxation strains the crystal by up to 2.1%."]}, "run_times": {"this_property": ["r²SCAN+rVV10 single point, 2 runs (8 atoms, 784 k-points, spin-polarised): 39 s to 2.0 min each on 16 vCPUs (AMD EPYC).", "r²SCAN+rVV10 single point, 2 runs (4 atoms, spin-polarised, cell with vacuum): 65 s (169 k-points) and 66 s (196 k-points) on 4 vCPUs (AMD EPYC).", "r²SCAN+rVV10 relaxation in a fixed cell, 3 runs (4 atoms, 196 k-points, spin-polarised, cell with vacuum): from 36 s (3 steps) to 48 s (4 steps) on 16 vCPUs (AMD EPYC), summing to 2.2 min.", "r²SCAN+rVV10 single point with band energies (4 atoms, 169 k-points, bands at 96 k-points, spin-polarised, cell with vacuum): 37 s on 16 vCPUs (AMD EPYC).", "Together these used 96 vCPU-minutes."]}}